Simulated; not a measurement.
{"formula": "KGdMnS3", "space_group": "Cmcm", "property": "refractive index and optical absorption", "method": {"name": "r²SCAN+rVV10 by independent particles, moved to HSE06's gap, without excitons, local fields, phonons or spin–orbit coupling", "program": "dft", "known_error": "We have no test on magnets, and in our tests on 54 other crystals with direct gaps over 1.2 eV, it missed the refractive index measured below the gap by 3% on average."}, "notes": ["The onsets share the error of HSE06's gap. In our tests on 44 magnetic insulators of 3d metals, HSE06 missed the measured gap, mostly an edge of absorption, by 0.7 eV on average, and was usually too wide.", "The remaining notes are on the crystal's structure and ground state.", "Without a U, the gap in r²SCAN+rVV10 of a compound with moments on an open d shell can be several times too narrow.", "r²SCAN+rVV10 can choose the wrong magnetic order, or give one to a crystal that really has none."], "values": {"refractive_index_at_long_wavelengths": 2.2, "electronic_permittivity": 4.82, "refractive_index_at_589_nm": 2.31, "refractive_index_at_589_nm_by_polarisation": {"along a": 2.37, "along b": 2.15, "along c": 2.4}, "birefringence_at_long_wavelengths": 0.19, "birefringence_at_589_nm": 0.251, "abbe_number": 13, "onset_of_direct_absorption_at_1_per_μm_eV": 3.3, "onset_above_band_gap_eV": 0.27, "onset_of_direct_absorption_at_10_per_μm_eV": 3.46, "direct_absorption_at_589_nm_per_μm": 0, "efficiency_of_an_ideal_solar_cell_0.5_μm_thick_by_direct_absorption_percent": 2.2}, "structure": {"cell": {"a": 4.034, "b": 13.836, "c": 10.714}, "sites": [["K", "4c", 0, 0.2575, 0.25], ["Gd", "4a", 0, 0, 0], ["Mn", "4c", 0, 0.5366, 0.25], ["S", "4c", 0, 0.9391, 0.25], ["S", "8f", 0, 0.3728, 0.5655]], "relaxed_in": "r²SCAN+rVV10", "starting_structure": "a calculated one from the Open Quantum Materials Database"}, "ground_state": {"method": "r²SCAN+rVV10", "program": "dft", "energy_above_hull_meV_per_atom": 36, "magnetic_order": "antiferromagnetic"}, "notes_on_the_results": {"notes": ["Every transition is moved up by 1.08 eV, which makes the least direct gap 3.09 eV, as in HSE06. The band gap in HSE06 is 3.03 eV, and without phonons nothing is absorbed between the two.", "The transition across r²SCAN+rVV10's least direct gap is forbidden or nearly so: its Kane energy 2|p|²/m is under 0.01 eV. The first transition at that point whose mean Kane energy is 1 eV or more lies 1.98 eV higher.", "Some polarisation reaches 1 per μm at 3.29 eV, and at 3.42 eV all of them do, a spread of 0.13 eV. By axis, it is first reached at 3.29 eV along a, 3.42 eV along b and 3.29 eV along c.", "Up to 10 eV, the mean ε₂, smoothed by 0.1 eV, has 5 peaks, of which the lowest in energy and the most prominent are 3.7 at 3.9 eV, 4.6 at 4.8 eV, 4.9 at 5.8 eV and 5.8 at 7.9 eV.", "Sunlight (AM1.5G) offers 1.7 mA/cm² above the band gap of 3.03 eV, of which a film 500 nm thick on a mirror, with no reflection at its front, absorbs 0.9 by direct transitions. With only the radiative loss of a perfect absorber with that gap, a film's efficiency would be 2.2%.", "In a magnet one shift for all transitions is crude, and those within an ion's own shell, which colour many such crystals, are missing. Its magnetic order, with its orbitals, has less symmetry than the given structure, and so adds to any difference between polarisations. Domains, or warmth, would average that part out. r²SCAN+rVV10 misplaces the f levels of Gd, so the transitions from or to them are unreliable."]}, "run_times": {"this_property": ["HSE06 single point with band energies (24 atoms, 12 k-points, bands at 6 k-points, spin-polarised): 94 s on 32 vCPUs (Intel Xeon).", "r²SCAN+rVV10 single point with independent-particle optics (24 atoms, 72 k-points, 36-point k-mesh for the optics, 297 bands, k·p interpolation between the k-points, spin-polarised): 4.9 min on 16 vCPUs (Intel Xeon).", "r²SCAN+rVV10 single point with independent-particle optics (24 atoms, 72 k-points, 1 k-point for the optics, 110 empty bands, spin-polarised): 4.3 min on 16 vCPUs (Intel Xeon).", "Together these used 3.3 vCPU-hours."]}}